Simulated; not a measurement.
{"formula": "MoTe2", "space_group": "R3m", "property": "effective masses", "method": {"name": "r²SCAN+rVV10 without spin–orbit coupling or phonons, as the bare bands' conductivity masses, averaged over each edge's carriers at 300 K", "program": "The DFT code and BoltzTraP2 26.3.1", "known_error": "In our tests against HSE06 with spin–orbit coupling, r²SCAN's mean masses were 8% off for the electrons of 12 semiconductors and 13% off for the holes of nine, which were mostly too light."}, "notes": ["A carrier's mass is the harmonic mean over directions.", "The distance to the next band is the least at one k-point, among the states within 0.1 eV of the edge.", "Spin–orbit coupling on its heavy atoms can change the masses markedly.", "Coordinates of k are in the reciprocal axes of the conventional cell.", "The remaining notes are on the crystal's structure and ground state.", "Without spin–orbit coupling, a narrow gap in r²SCAN+rVV10 of a compound of Sb, Te, Hg or Tl can be too wide as well as too narrow."], "values": {"electron_mass_mₑ": 0.64, "electron_masses_by_direction_mₑ": {"in the ab plane": 0.65, "along c": 0.62}, "electron_density_of_states_mass_mₑ": 2.2, "effective_density_of_conduction_states_at_300_K_per_cm3": 8.1e+19, "conduction_bottom_at": "near k = (0.2, 0.2, 0)", "distance_to_the_next_conduction_band_eV": 0.62, "hole_mass_mₑ": 1.4, "hole_masses_by_direction_mₑ": {"in the ab plane": 1.3, "along c": 1.9}, "hole_density_of_states_mass_mₑ": 1.4, "effective_density_of_valence_states_at_300_K_per_cm3": 4.3e+19, "valence_top_at": "zone-boundary point k = (0, 0, 1.5)", "distance_to_the_next_valence_band_eV": 1.05}, "structure": {"cell": {"a": 3.546, "c": 21.337}, "sites": [["Mo", "3a", 0, 0, 0], ["Te", "3a", 0, 0, 0.2494], ["Te", "3a", 0, 0, 0.4174]], "relaxed_in": "r²SCAN+rVV10", "starting_structure": "a calculated one from the Alexandria database"}, "ground_state": {"method": "r²SCAN+rVV10", "program": "dft", "energy_above_hull_meV_per_atom": 0, "magnetic_order": "none"}, "run_times": {"this_property": ["r²SCAN+rVV10 single point with band energies, 6 runs (3 atoms, 338 k-points): from 6 s (bands at 49 k-points) to 20 s (bands at 283 k-points) on 4 vCPUs (AMD EPYC), summing to 89 s.", "BoltzTraP2, band interpolation and Boltzmann transport (3 atoms, 2 bands, 625 irreducible k-points): 43 s on 4 vCPUs (AMD EPYC).", "Together these used 8.8 vCPU-minutes."]}}